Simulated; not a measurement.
{"formula": "Fe7C3", "space_group": "P6_3mc", "property": "relaxed structure and formation energy", "method": {"name": "r²SCAN", "program": "dft", "known_error": "On magnetic metals in our tests, it missed measured formation enthalpies by 0.08 eV per atom and volumes by 2% on average. Its competing phases and elements may have used any of our builds. Put on one zero, their energies agreed within 0.13 meV per atom in nine of ten, but about one magnetic run in fifty ended in another state."}, "notes": ["A learned potential took the relaxation's first steps, and DFT finished it. No distortion of lower symmetry was looked for, except any that an order of spins or orbitals brings, so the crystal may be unstable against one.", "The hull is built from a list of measured and predicted phases of these elements, in the same method. Most of those were relaxed by a learned potential and then loosely by DFT, which in a few left the potential's cell as it was.", "In our tests the cohesive energies of 22 transition metals missed by 0.4 eV per atom on average, and a compound carries its elements' errors in proportion.", "The states at the Fermi level are averaged over about 0.1 eV.", "A label such as Fe1 counts that element's sites, in the structure's order.", "A real form can lie above another if it is made at high pressure or temperature. DFT can also misrank two forms, as r²SCAN puts rutile above anatase, and hcp Co above bcc.", "r²SCAN puts the magnetic metals Cr, Fe and Co too low in energy beside many of their compounds, so one that has been made can seem unstable, most of all where that element is among its competing phases. In our tests, the formation energies of CoSb, Co₂P, Zr₂Co, HfCo₂, FeGe, FeSi and Cr₃Si lay about 0.1 to 0.2 eV per atom above measured ones, but those of Pt's alloys with Cr or Fe (CrPt₃, FePt, FePt₃ and Fe₃Pt) lay about as far below.", "r²SCAN can give a metal moments that are too large, or that the real one lacks, and can choose the wrong order."], "structure": {"cell": {"a": 6.839, "c": 4.508}, "sites": [["Fe", "2b", "1/3", "2/3", 0], ["Fe", "6c", 0.1233, 0.8767, 0.1716], ["Fe", "6c", 0.4552, 0.5448, 0.4983], ["C", "6c", 0.1845, 0.8155, 0.7754]], "relaxed_in": "r²SCAN", "before_relaxation": {"source": "a calculated one from the Materials Project", "space_group": "P6_3mc", "cell": {"a": 6.826, "c": 4.495}, "sites": [["Fe", "2b", "1/3", "2/3", 0], ["Fe", "6c", 0.1224, 0.8776, 0.1818], ["Fe", "6c", 0.4543, 0.5457, 0.5079], ["C", "6c", 0.1866, 0.8134, 0.788]]}}, "values": {"formation_energy_eV_per_atom": 0.2, "energy_above_hull_meV_per_atom": 200, "cohesive_energy_eV_per_atom": 5.35, "band_gap_eV": 0.0, "states_at_fermi_level_per_eV_per_atom": 0.46, "unenhanced_sommerfeld_coefficient_mJ_per_K2_per_mol_of_atoms": 1.09, "density_g_per_cm3": 7.77, "volume_Å3_per_atom": 9.13, "magnetic_order": "ferromagnetic", "kind_of_order_is_decided_in_this_method": true, "net_moment_μB_per_formula_unit": 14.89, "dimensions_of_bonding": 3, "is_polar": true, "nearest_neighbours_Å": {"Fe–C": 1.93}, "neighbours": {"Fe1": "3 C at 2.03 Å and 12 Fe at 2.51 to 2.68 Å", "Fe2": "3 C (1 at 1.93 and 2 at 1.98 Å) and 11 Fe at 2.53 to 2.69 Å", "Fe3": "4 C (2 at 2.05 and 2 at 2.44 Å, the nearest two 96° apart) and 11 Fe at 2.49 to 2.68 Å", "C": "8 Fe (6 at 1.93 to 2.05 and 2 at 2.44 Å)"}, "lowest_mixture_of_other_formulas": [{"formula": "Fe", "share_of_atoms": 0.7}, {"formula": "C", "share_of_atoms": 0.3}], "energy_above_that_mixture_meV_per_atom": 200}, "measured": ["The measured Curie temperature is 523 K (quoted by Abel et al., Nanoscale Advances, 2019).", "Measured: density 7.61 g/cm³ (hexagonal, 300 K).", "Measured on Fe7C3 (Pnma): volume 9.31 Å³/atom (diffraction)."], "notes_on_the_results": {"notes": ["Through its 3 C, Fe1 shares edges with 6 Fe, and corners with 9 Fe (Fe–C–Fe 82 to 139°). Through its 3 C, Fe2 shares edges with 2 Fe, and corners with 17 Fe (Fe–C–Fe 72 to 145°). Through its 4 C, Fe3 shares edges with 6 Fe, and corners with 16 Fe (Fe–C–Fe 72 to 145°).", "The formation energy is relative to ferromagnetic bcc Fe and graphite.", "Another structure of this formula, one from the Materials Project in space group Pnma, lies 11 meV per atom below the crystal. That structure has a formation energy of 0.189 eV per atom and 9.1 Å³ per atom, and is listed with 40 atoms in its primitive cell. On its own mesh of k-points, that structure's gap is zero in r²SCAN. The Materials Project or the COD lists a sample in that space group.", "The relaxed crystal is itself among the listed phases, one from the Materials Project, and the Materials Project or the COD lists a sample in its space group."]}, "run_times": {"relaxation_and_ground_state": ["r²SCAN single point, 12 runs (20 atoms): from 15 s (200 k-points, light settings) to 2.0 min (704 k-points, spin-polarised) on 4 vCPUs, summing to 7.5 min.", "r²SCAN single point, 12 runs (spin-polarised): from 14 s (20 atoms, 200 k-points, light settings) to 2.2 min (80 atoms, 96 k-points, light settings) on 16 vCPUs (AMD EPYC), summing to 6.3 min.", "r²SCAN relaxation (20 atoms, 324 k-points, spin-polarised, 7 steps): 2.4 min on 4 vCPUs (Intel Xeon 6975P-C).", "r²SCAN relaxation, 5 runs (spin-polarised): from 40 s (20 atoms, 288 k-points, 7 steps) to 7.6 min (80 atoms, 56 k-points, 9 steps) on 16 vCPUs (AMD EPYC), summing to 12 min.", "r²SCAN single point with band energies (20 atoms, 704 k-points, bands at 130 k-points, spin-polarised): 59 s on 16 vCPUs (AMD EPYC).", "Together these used 5.8 vCPU-hours."]}}